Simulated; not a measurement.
{"material": "amorphous SiO₂/largely crystalline HfO₂ with an oxide layer of 75% Sn and 25% Y", "family": "dipole layers between amorphous silica and largely crystalline hafnia", "design": {"dopant": "Sn", "codopant": "Y", "share": 25}, "added_cations_1e14_per_cm2": {"Sn": 5.44, "Y": 1.81}, "method": "Learned potentials made this structure. NEP89 quenched the two films, and PET-MAD relaxed them, and then, with every mass set to 25 u, melted the middle of the stack at 5000 K, held it at 3200 K for 4.5 ps, cooled it to 1400 K in 9 ps and then to 100 K, and relaxed it. r²SCAN at 500 eV (PAW, Γ point, dipole correction) then relaxed it for up to 12 steps, towards 0.12 eV/Å. Atoms tagged 0 stayed where the potentials put them, and those tagged 2 moved as one body. The undoped stacks' and crystalline oxides' values were calculated beforehand in the DFT code, with the same PAW files. A threshold shift is the vacuum step of a blank, which is the same stack with a layer of HfO₂, less this stack's.", "check_against_measurements": "This method missed its check: for six elements, differences between mean shifts were 0.32 V off, where 0.25 was allowed and predicting no change gives 0.44. That supports a large change's direction, and not its size. The other quantities are unchecked. No measured shift was compared for Sn. Measured with Y alone, in other stacks: −0.14 V for 0.1 nm of its oxide, and −0.22 V for 0.7 nm (Zheng et al., IEEE Transactions on Electron Devices, 2022).", "limits": "There is no silicon channel, gate metal or fixed charge, and the layer was put at the interface by hand. The potentials have no explicit long-range electrostatics. PET-MAD's energies favour large dipoles more than r²SCAN's do, so it probably exaggerates differences between layers. The slab's free faces can set its gap. The melt's height is fixed by an assumed volume for each oxide, which the added thickness mostly repeats.", "note": "This is one small glass. Its step scatters from glass to glass by 0.6 to 1.2 V, depending on the layer, so only the mean of many is a prediction. A state's shares are as the DFT code divides it among the atoms, and another division would give other shares.", "zero_of_the_shifts": "The blank only adds HfO₂ to HfO₂, which should shift nothing, yet its vacuum step lies 0.26 ± 0.05 V from that of the stack with no layer, for an unknown cause. So the zero of these shifts is unsure by about that much, and those from the blank were mostly more negative than the measured ones. This layer's mean shift is negative from the blank and positive from the stack with no layer, so the calculation doesn't show which way it moves a threshold.", "threshold_shift_of_all_cells_V": {"mean": -0.056, "standard_error": 0.067, "cells": 123, "mean_from_the_stack_with_no_layer": 0.187}, "r2SCAN": {"vacuum_step_hafnia_less_silica_eV": 0.433, "slab_gap_eV": 2.828, "highest_filled_state_shares": {"Si": 0.01, "O": 0.95, "Hf": 0.03, "Sn": 0.01, "Y": 0.0}, "lowest_empty_state_shares": {"Si": 0.05, "O": 0.59, "Hf": 0.04, "Sn": 0.31, "Y": 0.01}, "threshold_shift_V": -0.829, "largest_force_left_eV_per_angstrom": 0.116, "dopants": {"Sn": {"effective_coordination_number": 5.31, "oxygen_bond_angstrom": 2.046, "share_of_its_oxygens_on_Si": 0.48, "share_of_its_oxygens_on_Hf": 0.52}, "Y": {"effective_coordination_number": 6.4, "oxygen_bond_angstrom": 2.311, "share_of_its_oxygens_on_Si": 0.5, "share_of_its_oxygens_on_Hf": 0.36}}, "Si_O_Si_bridges": 37, "oxygens_on_one_Si": 23, "O_O_bonds": 0}, "structure_from_the_learned_potentials": {"cell_angstrom": [10.5, 10.5, 30.0], "elements": "Si O O Si Si Si Si O O Si Si O Si O O O O O O Si O O Si O O O O Si O Si O Si O O O O O O Si O O O Si O Si O Si Si O Si O Si Si O O Si O O O O O O O Si O Si O O O O O O O O O O Hf O O O O O O Hf Hf O Hf Hf Hf Hf O Hf O O Hf Hf Hf O O O O O O Hf Hf O O O O O O O Hf O O Hf O O O O O Hf O Hf O O O O O O O Hf O Hf O Hf Hf O O O Hf O Hf Hf O O Sn O O Sn O O O O O O O Y Y Sn O O O Sn O Sn Sn", "tags": "11100111110010101000110110011010100010101011100001110010100110110111010111121121121111111211121121112122112111212211122121112212122112112111221111111111111111111111111", "positions_angstrom": [[4.894, 1.485, 13.64], [1.014, 1.968, 11.998], [4.1, 7.396, 10.467], [3.596, 3.694, 6.525], [5.059, 10.08, 8.345], [7.002, 2.828, 12.051], [3.556, 6.202, 11.404], [9.841, 9.638, 12.379], [8.924, 3.877, 10.112], [2.387, 8.41, 15.671], [6.963, 6.134, 8.113], [6.933, 4.547, 8.403], [10.061, 9.423, 10.744], [4.485, 0.013, 5.135], [0.476, 5.809, 19.884], [4.47, 0.942, 7.649], [3.491, 1.304, 12.834], [0.477, 1.61, 7.792], [4.698, 9.013, 7.197], [1.615, 8.083, 6.984], [9.212, 2.815, 17.463], [10.2, 5.969, 9.279], [4.222, 6.594, 6.478], [8.484, 6.331, 11.258], [6.5, 3.112, 10.525], [10.227, 4.294, 7.134], [6.672, 10.283, 8.512], [4.869, 8.681, 11.074], [2.777, 9.345, 16.942], [5.058, 1.201, 6.132], [4.637, 2.068, 15.165], [3.952, 9.093, 5.734], [10.193, 0.124, 9.679], [4.401, 7.62, 5.197], [2.312, 8.982, 5.775], [0.42, 6.954, 6.912], [4.638, 5.965, 12.613], [8.428, 6.353, 7.41], [3.025, 3.754, 9.425], [5.656, 6.439, 7.221], [3.183, 2.496, 10.456], [4.059, 3.789, 8.073], [2.577, 2.368, 11.985], [2.186, 6.576, 12.283], [7.56, 3.402, 9.338], [4.502, 2.638, 5.681], [7.608, 0.792, 7.613], [0.862, 3.185, 7.609], [8.03, 2.126, 8.484], [7.657, 7.582, 10.626], [3.713, 7.646, 15.188], [9.593, 5.286, 10.623], [9.959, 5.845, 7.651], [2.048, 3.235, 6.509], [8.739, 8.673, 10.194], [10.395, 0.1, 8.046], [6.805, 7.08, 9.376], [1.39, 3.783, 9.036], [3.802, 5.15, 5.877], [4.642, 9.784, 9.895], [4.261, 8.867, 12.56], [8.996, 0.065, 7.184], [10.446, 3.805, 14.218], [4.37, 3.439, 19.296], [0.916, 9.347, 7.785], [4.091, 9.858, 17.696], [8.039, 1.532, 11.947], [0.08, 4.718, 11.775], [6.688, 1.162, 6.297], [3.32, 5.053, 10.321], [2.917, 7.122, 7.393], [6.474, 8.321, 11.493], [2.268, 8.003, 20.395], [0.715, 3.135, 19.623], [9.013, 1.109, 20.182], [6.81, 0.289, 24.865], [8.928, 0.839, 18.27], [3.668, 0.732, 18.385], [8.74, 6.065, 23.225], [7.827, 5.177, 18.36], [6.88, 3.45, 15.85], [10.004, 4.025, 22.484], [6.136, 5.997, 14.676], [8.898, 3.269, 15.547], [9.836, 7.029, 15.871], [2.798, 6.592, 18.299], [1.876, 1.545, 18.989], [4.101, 7.015, 19.901], [10.192, 2.386, 21.192], [5.337, 5.865, 23.735], [8.61, 6.552, 20.773], [5.636, 2.362, 22.049], [10.107, 8.588, 20.076], [3.65, 9.457, 23.693], [8.0, 7.584, 19.063], [10.38, 5.93, 21.902], [7.676, 7.643, 22.519], [3.695, 2.486, 20.522], [0.408, 0.675, 18.02], [2.961, 3.336, 18.251], [6.722, 4.867, 24.709], [1.224, 7.533, 16.433], [0.442, 7.566, 22.989], [5.57, 9.908, 23.675], [1.014, 7.494, 18.951], [6.576, 0.9, 18.786], [7.484, 2.732, 22.775], [4.156, 10.395, 21.093], [6.529, 5.838, 22.094], [4.205, 7.188, 21.852], [2.062, 2.528, 22.61], [5.407, 3.206, 18.055], [2.814, 0.6, 22.437], [6.135, 7.936, 23.845], [6.105, 6.559, 19.498], [9.861, 4.547, 18.593], [5.924, 3.384, 20.353], [6.455, 0.321, 22.058], [4.696, 4.152, 22.712], [0.7, 4.818, 17.126], [3.583, 6.597, 24.237], [2.937, 4.079, 21.806], [4.649, 5.121, 16.562], [7.192, 9.19, 16.354], [8.618, 9.323, 23.136], [9.962, 0.857, 22.58], [3.932, 4.912, 20.018], [8.974, 2.452, 24.814], [1.722, 9.211, 14.407], [1.91, 5.691, 22.202], [4.53, 1.343, 23.261], [9.746, 2.729, 12.565], [5.304, 10.184, 16.643], [8.252, 0.981, 23.695], [2.565, 5.017, 15.042], [10.333, 9.508, 21.848], [8.376, 4.108, 23.91], [8.214, 9.399, 18.179], [1.309, 0.776, 20.746], [8.834, 3.831, 20.281], [2.533, 7.724, 22.992], [1.528, 9.655, 22.741], [5.865, 10.145, 20.142], [7.123, 4.979, 20.348], [2.748, 3.806, 12.779], [9.666, 6.954, 17.951], [1.033, 8.292, 12.831], [5.594, 2.838, 12.904], [9.025, 8.775, 15.491], [6.67, 5.436, 16.604], [0.185, 6.793, 13.937], [9.192, 1.709, 14.258], [6.006, 0.4, 13.51], [8.682, 5.345, 15.801], [6.978, 7.381, 17.156], [7.999, 3.875, 12.762], [6.718, 8.693, 14.475], [4.619, 4.404, 14.367], [8.079, 10.416, 13.599], [5.92, 1.763, 16.842], [7.668, 0.786, 16.304], [7.112, 8.654, 20.713], [0.93, 8.535, 10.867], [1.289, 5.083, 13.481], [4.752, 8.854, 18.835], [2.685, 4.999, 17.074], [5.2, 7.599, 13.866]]}, "structure_after_r2SCAN": {"cell_angstrom": [10.5, 10.5, 30.0], "elements": "Si O O Si Si Si Si O O Si Si O Si O O O O O O Si O O Si O O O O Si O Si O Si O O O O O O Si O O O Si O Si O Si Si O Si O Si Si O O Si O O O O O O O Si O Si O O O O O O O O O O Hf O O O O O O Hf Hf O Hf Hf Hf Hf O Hf O O Hf Hf Hf O O O O O O Hf Hf O O O O O O O Hf O O Hf O O O O O Hf O Hf O O O O O O O Hf O Hf O Hf Hf O O O Hf O Hf Hf O O Sn O O Sn O O O O O O O Y Y Sn O O O Sn O Sn Sn", "tags": "11100111110010101000110110011010100010101011100001110010100110110111010111121121121111111211121121112122112111212211122121112212122112112111221111111111111111111111111", "positions_angstrom": [[4.845, 1.5, 13.587], [1.007, 1.92, 11.909], [4.142, 7.398, 10.419], [3.596, 3.694, 6.525], [5.059, 10.08, 8.345], [6.965, 2.82, 12.049], [3.558, 6.219, 11.353], [9.803, 9.57, 12.28], [8.901, 3.877, 10.13], [2.307, 8.559, 15.545], [6.963, 6.134, 8.113], [6.933, 4.547, 8.403], [10.062, 9.386, 10.66], [4.485, 0.013, 5.135], [0.326, 5.967, 19.726], [4.47, 0.942, 7.649], [3.464, 1.265, 12.768], [0.477, 1.61, 7.792], [4.698, 9.013, 7.197], [1.615, 8.083, 6.984], [9.121, 2.98, 17.234], [10.198, 5.963, 9.272], [4.222, 6.594, 6.478], [8.483, 6.338, 11.254], [6.481, 3.161, 10.526], [10.227, 4.294, 7.134], [6.672, 10.283, 8.512], [4.888, 8.694, 11.04], [2.673, 9.562, 16.759], [5.058, 1.201, 6.132], [4.539, 2.107, 15.088], [3.952, 9.093, 5.734], [10.166, 0.14, 9.662], [4.401, 7.62, 5.197], [2.312, 8.982, 5.775], [0.42, 6.954, 6.912], [4.609, 5.982, 12.573], [8.428, 6.353, 7.41], [3.026, 3.75, 9.416], [5.656, 6.439, 7.221], [3.194, 2.486, 10.423], [4.059, 3.789, 8.073], [2.563, 2.348, 11.942], [2.165, 6.577, 12.193], [7.545, 3.4, 9.34], [4.502, 2.638, 5.681], [7.608, 0.792, 7.613], [0.862, 3.185, 7.609], [8.03, 2.126, 8.484], [7.669, 7.59, 10.595], [3.634, 7.748, 15.142], [9.581, 5.291, 10.611], [9.959, 5.845, 7.651], [2.048, 3.235, 6.509], [8.783, 8.603, 10.057], [10.395, 0.1, 8.046], [6.787, 7.054, 9.382], [1.39, 3.783, 9.036], [3.802, 5.15, 5.877], [4.625, 9.805, 9.881], [4.244, 8.881, 12.502], [8.996, 0.065, 7.184], [10.403, 3.799, 14.132], [4.254, 3.637, 19.14], [0.916, 9.347, 7.785], [3.993, 10.023, 17.532], [8.018, 1.55, 11.842], [0.075, 4.702, 11.732], [6.688, 1.162, 6.297], [3.323, 5.06, 10.285], [2.917, 7.122, 7.393], [6.512, 8.392, 11.434], [2.115, 8.139, 20.299], [0.614, 3.324, 19.429], [8.947, 1.287, 19.975], [6.639, 0.489, 24.693], [8.891, 1.018, 18.072], [3.617, 0.934, 18.187], [8.569, 6.265, 23.053], [7.716, 5.339, 18.217], [6.693, 3.581, 15.7], [9.833, 4.225, 22.311], [6.109, 6.056, 14.58], [8.701, 3.327, 15.304], [9.755, 7.128, 15.749], [2.7, 6.834, 18.147], [1.803, 1.747, 18.824], [4.003, 7.194, 19.762], [10.088, 2.581, 21.025], [5.167, 6.066, 23.562], [8.463, 6.74, 20.613], [5.457, 2.597, 21.909], [9.957, 8.754, 19.927], [3.479, 9.657, 23.521], [7.897, 7.79, 18.922], [10.212, 6.128, 21.746], [7.506, 7.844, 22.346], [3.547, 2.684, 20.35], [0.36, 0.857, 17.84], [2.86, 3.532, 18.072], [6.551, 5.067, 24.536], [1.123, 7.712, 16.279], [0.271, 7.766, 22.817], [5.399, 10.108, 23.502], [0.886, 7.649, 18.836], [6.467, 1.061, 18.611], [7.313, 2.932, 22.603], [3.98, 10.602, 20.916], [6.392, 6.003, 21.932], [4.093, 7.37, 21.709], [1.891, 2.728, 22.437], [5.302, 3.369, 17.921], [2.643, 0.8, 22.265], [5.965, 8.136, 23.673], [5.983, 6.714, 19.354], [9.754, 4.696, 18.381], [5.773, 3.596, 20.202], [6.284, 0.521, 21.885], [4.525, 4.352, 22.539], [0.629, 5.112, 16.976], [3.412, 6.797, 24.064], [2.758, 4.285, 21.627], [4.58, 5.324, 16.476], [7.118, 9.346, 16.229], [8.448, 9.523, 22.964], [9.792, 1.057, 22.408], [3.774, 5.105, 19.852], [8.804, 2.652, 24.642], [1.712, 9.304, 14.214], [1.74, 5.891, 22.03], [4.359, 1.543, 23.089], [9.757, 2.686, 12.482], [5.224, 10.282, 16.49], [8.081, 1.181, 23.523], [2.546, 5.107, 14.94], [10.162, 9.696, 21.699], [8.205, 4.308, 23.738], [8.173, 9.583, 17.999], [1.202, 0.993, 20.57], [8.729, 3.999, 20.09], [2.362, 7.924, 22.82], [1.358, 9.855, 22.569], [5.702, 10.355, 19.996], [7.024, 5.157, 20.206], [2.702, 3.776, 12.743], [9.545, 7.13, 17.798], [1.032, 8.27, 12.724], [5.524, 2.856, 12.84], [8.954, 8.88, 15.323], [6.595, 5.575, 16.51], [0.148, 6.817, 13.823], [9.206, 1.676, 14.148], [6.006, 0.468, 13.46], [8.617, 5.417, 15.689], [6.875, 7.552, 17.032], [7.956, 3.805, 12.88], [6.646, 8.737, 14.384], [4.602, 4.426, 14.329], [8.075, 10.393, 13.495], [5.81, 1.881, 16.76], [7.58, 0.97, 16.142], [6.948, 8.857, 20.537], [0.96, 8.552, 10.77], [1.254, 5.08, 13.431], [4.597, 9.033, 18.704], [2.616, 5.228, 16.957], [5.128, 7.633, 13.842]]}, "run_times": ["melt and quench of 2 cells with the learned potential PET-MAD, 64 runs (167 atoms): 2,192 to 5,399 s each on 4 vCPUs (AMD EPYC, Intel Xeon).", "r²SCAN relaxation, 127 runs (167 atoms): 117 to 1,279 s each on 16 vCPUs (AMD EPYC, Intel Xeon).", "HSE06 single point, 4 runs (167 atoms): 496 to 995 s each on 16 vCPUs (AMD EPYC, Intel Xeon)."]}